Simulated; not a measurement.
{"formula": "Cs2Zr(IO3)6", "space_group": "R-3", "property": "core-level shift in X-ray photoemission", "of": {"line": "Cs 3d", "reference": "caesium, in space group 229"}, "method": {"name": "r²SCAN without spin–orbit coupling, with a core electron taken out of one atom in a supercell of 54 atoms, and the valence electrons relaxed (ΔSCF). Our own script subtracts the reference crystal's result", "program": "VASP 6.6.1, with our DFT code and pydefect 0.10.1 for a charged supercell's images", "known_error": "In our tests on 16 lines of oxides with a gap, 11 shifts were 0.4 to 1.5 eV above the measured ones, by 1.1 on average, and the others, which were Ti's and those of the narrow-gap Bi₂O₂Se, were up to 0.8 below them."}, "notes": ["The hole leaves the supercell charged. The screening part includes a correction of +0.57 eV for its periodic images, with the electrons' permittivity of 3.6 to 3.7 that our DFT code gives in r²SCAN.", "Counted from the valence band's top, as the known error's measurements of such crystals are too, a shift tells as much of that top as of the atom's charge. Counted from the Fermi level, as most spectra are, the line would lie higher by up to that top's real distance from the conduction band. The top is r²SCAN's, whose error differs between kinds of state, so a small shift between two crystals with unlike tops may be the functional's.", "A positive shift is a higher binding energy than the reference's. The initial-state part is from the level's depth in the ground state, and the screening part is positive where the hole is screened less well than in the reference. Satellites, vibrations and surfaces are left out.", "The level's depth is from the crystal's own cell, and the screening part from two runs of the supercell with the same settings, with the hole and without. There the hole's atom is a species of its own, and the others may have softer PAW files.", "The reference was calculated at its measured structure.", "The remaining notes are on the crystal's structure and ground state.", "The gap in r²SCAN is typically 20 to 30% too narrow, by our tests."], "structure": {"cell": {"a": 11.858, "c": 11.83}, "sites": [["Cs", "6c", 0, 0, 0.3377], ["Zr", "3a", 0, 0, 0], ["I", "18f", 0.0187, 0.398, 0.7788], ["O", "18f", 0.0371, 0.1537, 0.1076], ["O", "18f", 0.0362, 0.5793, 0.3574], ["O", "18f", 0.0601, 0.5416, 0.1297]], "relaxed_in": "r²SCAN", "starting_structure": "a measured one from the Crystallography Open Database"}, "values": {"binding_energy_from_the_valence_band_top_eV": 722.08, "binding_energy_shift_eV": -4.52, "initial_state_part_eV": -5.91, "screening_part_eV": 1.39, "counted_from": "the valence band's top", "reference_counted_from": "the Fermi level"}, "ground_state": {"method": "r²SCAN", "program": "our DFT code", "energy_above_hull_meV_per_atom": 0, "magnetic_order": "none"}, "run_times": {"this_property": ["Our DFT code, r²SCAN DFPT permittivity and Born charges with their ground state (27 atoms, 3×3×3 k-mesh, further k-points of its own for the field's response): 18 s on 16 vCPUs (AMD EPYC).", "pydefect, image-charge correction: 2 s on 4 vCPUs (AMD EPYC).", "Its runs, timed or not, include those on its reference."]}}